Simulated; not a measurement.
{"formula": "WTe2I", "space_group": "Pmmn", "property": "orbital make-up of the electronic states", "method": {"name": "r²SCAN+rVV10, with Löwdin's projections of the states", "program": "our DFT code", "known_error": "In our tests on 61 crystals, our DFT code and VASP agreed within 0.05 eV on a centre and 1 point on a share nine times in ten, but another choice of orbitals often changes a share by 10 to 60% of itself, and typically moves a centre by 0.1 eV, or by 0.3 for an early metal's d and 0.7 for a metal's p."}, "notes": ["Our DFT code projects the states on free atoms' orbitals, made orthogonal by Löwdin's method, and our own script averages over energy, so counts and shares are approximate.", "A shell's centre is the mean energy of the middle 80% of its filled states, over all its element's atoms, and its marks are the means around their 10% and 90% points. Its count includes its share of the bonds, so a formally empty shell has one too.", "Energies are from the Fermi level, and states are counted down to −17 eV. A shell may have gaps between its marks, so its centre is a mean and needn't be a level. Weight in a distant band can pull a mark far out, and the centre too.", "Densities of states are of both spins, and are converged to about 5%, except beside narrow peaks and in dips. Those at the Fermi level are averaged over about 0.1 eV, so beside a steep edge they take in its tail.", "The rest of the states lies in shells that aren't named, such as most elements' outer s, or in no orbital, as between the atoms. Most metals' empty p shells aren't projected on, so their neighbours' counts and shares take in part of that weight.", "These states are calculated without spin–orbit coupling, which would split I 5p, Te 5p and W 5d."], "values": {"filled_shells": {"W 5d": {"electrons_per_atom": 5.1, "centre_eV": -2.55, "lower_mark_eV": null, "upper_mark_eV": -0.7}, "Te 5s": {"electrons_per_atom": 1.8, "centre_eV": -11.22, "lower_mark_eV": -12.5, "upper_mark_eV": -6.4}, "Te 5p": {"electrons_per_atom": 4.1, "centre_eV": -3.03, "lower_mark_eV": -5.4, "upper_mark_eV": -0.8}, "I 5p": {"electrons_per_atom": 5.1, "centre_eV": -2.44, "lower_mark_eV": -4.6, "upper_mark_eV": -0.7}}, "states_at_the_fermi_level_per_eV_per_atom": 0.36, "mean_states_per_eV_per_atom_in_ranges_from_the_fermi_level": {"−1.5 to 0 eV": 0.83, "−0.3 to 0 eV": 0.42, "0 to 0.3 eV": 0.25, "0 to 1.5 eV": 0.28}, "shares_at_the_fermi_level_percent": {"I 5p": 43, "Te 5p": 32, "W 5d": 21, "the rest": 3}, "states_at_the_fermi_level_per_eV_per_atom_of_its_element": {"W 5d": 0.3, "Te 5s": 0.003, "Te 5p": 0.23, "I 5p": 0.61}}, "structure": {"origin_choice": 2, "cell": {"a": 3.5, "b": 21.769, "c": 6.238}, "sites": [["W", "4e", 0.25, 0.0047, 0.1779], ["Te", "4e", 0.25, 0.0677, 0.5733], ["Te", "4e", 0.25, 0.5957, 0.9162], ["I", "2a", 0.25, 0.25, 0.3438], ["I", "2a", 0.25, 0.25, 0.8411]], "relaxed_in": "r²SCAN+rVV10", "starting_structure": "a calculated one from the Open Quantum Materials Database"}, "ground_state": {"method": "r²SCAN+rVV10", "program": "our DFT code", "energy_above_hull_meV_per_atom": 74, "magnetic_order": "none"}, "notes_on_the_results": {"notes": ["Part of W 5d lies far down, among the s bands, which pull its lower mark down to −6.5 eV, so that isn't given as a value.", "Within 1.5 eV of the Fermi level the density of states, per eV and atom and averaged over about 0.1 eV, is highest (1.13) at the lower end of that range. Within 1.5 eV of the Fermi level it is lowest (0.19) at +0.30 eV."]}, "run_times": {"this_property": ["Our DFT code, r²SCAN+rVV10 single point with density of states (16 atoms, 180 k-points, 627-point k-mesh for the density of states): 73 s on 16 vCPUs (AMD EPYC)."]}}